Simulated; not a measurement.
{"formula": "Hf2FePd", "space_group": "P4/mmm", "property": "altermagnetism and spin splitting", "method": {"name": "r²SCAN", "program": "dft", "known_error": "Its classing of a given order agreed with a second analysis for all 137 antiferromagnets in our tests, so it is as sure as the calculated order and structure."}, "notes": ["The values leave out spin–orbit coupling.", "The remaining notes are on the crystal's structure and ground state.", "r²SCAN puts the magnetic metals Cr, Fe and Co too low in energy beside many of their compounds, so one that has been made can seem unstable, most of all where that element is among its competing phases.", "r²SCAN can give a metal moments that are too large, or that the real one lacks, and can choose the wrong order."], "structure": {"cell": {"a": 4.539, "c": 3.31}, "sites": [["Hf", "2e", 0, 0.5, 0.5], ["Fe", "1a", 0, 0, 0], ["Pd", "1c", 0.5, 0.5, 0]], "relaxed_in": "r²SCAN", "starting_structure": "a calculated one from the Alexandria database"}, "values": {"is_altermagnet": false, "largest_spin_moment_within_a_sphere_μB": 1.79}, "ground_state": {"method": "r²SCAN", "program": "dft", "energy_above_hull_meV_per_atom": 111, "magnetic_order": "antiferromagnetic"}, "notes_on_the_results": {"notes": ["In the calculated order, spins are parallel out to 3.31 Å, and opposed in all of the Fe–Fe pairs at 4.54 Å and in all at 5.62 Å. The real crystal's pattern can be another.", "It isn't an altermagnet, since a translation takes one spin's atoms to the other's, which makes the two spins' bands the same at every k-point. None of the orders that were searched is one."]}}